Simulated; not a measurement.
{"formula": "Rb2NaAl6F21", "space_group": "C2", "property": "point defect", "of": {"defect": "Rb on Na's site"}, "method": {"name": "r²SCAN supercell at one k-point, searched from several starting structures in PBEsol, relaxed in VASP, given its energies by single points in our DFT code, corrected for its size, and set against HSE06's band edges", "program": "VASP 6.6.1 for the supercells' structures, with our DFT code for their energies, our DFT code for the band edges and the permittivity, and pydefect 0.10.1 for the correction", "known_error": "This sort of defect wasn't checked systematically, but donors' levels deeper than 0.1 eV were 0.4 eV from measured ones on average, and anion vacancies' 0.6 eV, and localised holes were up to 0.8 eV too deep; formation energies were 0.5 eV off for Schottky and Frenkel pairs, nearly all in halides, and a like calculation of neutral oxygen vacancies was 0.8 eV off. All those tests but the oxygen vacancies' had VASP's energies for the supercells, and not our DFT code's. The cells weren't relaxed again in our DFT code, which would usually change the energies only slightly. A capture's relaxation and emission peak are more sensitive to that."}, "notes": ["An electron that might trap itself beside it wasn't sought. Only the nearest neighbours are listed, so longer bonds may be left out. HSE06 often makes so wide a gap too narrow, by a few tenths of an eV or, in the widest, by over 2 eV, so levels may lie further from one edge or both than is given, and one just inside the true gap may be missed. The edges' error also passes into the formation energies of charged states, and of those with a shallow or localised carrier.", "The remaining notes are on the crystal's structure and ground state.", "The gap of a halide in r²SCAN is typically 25 to 35% too narrow, by our tests."], "caution": "Some of these results are doubtful; see the notes after them.", "values": {"host_band_gap_eV": 9.56, "stable_charges": [1, 0], "transition_levels": [{"charges": "+1/0", "above_valence_band_eV": 2.15, "below_conduction_band_eV": 7.42, "kind": "hole localised at the defect"}], "formation_energy_with_fermi_level_at_valence_band_top_eV": {"+1": -1.43, "0": 0.72}, "formation_energy_with_fermi_level_in_mid_gap_eV": 0.72, "growth_for_these_energies": {"favours_the_defect": "most", "chemical_potentials_from_elements_at_0_K_eV": {"Rb": -1.28, "Na": -1.3}, "in_equilibrium_with": ["solid Rb₂NaAl₃F₁₂ from the Materials Project", "solid RbAlF₄ from the Materials Project"]}, "opposite_growth": {"chemical_potentials_from_elements_at_0_K_eV": {"Rb": -5.48, "Na": -5.11}, "in_equilibrium_with": ["solid AlF₃ from the Materials Project", "solid Rb₂NaAl₃F₁₂ from the Materials Project", "solid Na₅Al₃F₁₄ from the Materials Project"], "adds_to_formation_energy_eV": 0.39}, "unpaired_electrons": {"+1": 1, "0": 0}, "capture_of_a_carrier": {"charge_before": 1, "captures": "electron", "zero_phonon_line_eV": 7.42, "relaxation_energy_eV": 2.65, "mean_phonon_energy_meV": 64, "huang_rhys_factor": 41.5, "classical_barrier_to_nonradiative_capture_eV": 2.15, "emission_peak_if_radiative_eV": 4.77, "emission_width_at_300_K_eV": 1.05}}, "structure": {"cell": {"a": 12.044, "b": 6.976, "c": 10.148, "beta": 113.19}, "sites": [["Rb", "4c", 0.1369, 0, 0.9066], ["Na", "2a", 0, 0.4787, 0], ["Al", "4c", 0.0635, 0.4653, 0.6909], ["Al", "4c", 0.1867, 0.7162, 0.3069], ["Al", "4c", 0.1867, 0.2156, 0.3099], ["F", "2b", 0, 0.5127, 0.5], ["F", "4c", 0.0347, 0.6492, 0.2863], ["F", "4c", 0.0525, 0.2841, 0.3395], ["F", "4c", 0.1076, 0.224, 0.1252], ["F", "4c", 0.1231, 0.4226, 0.8757], ["F", "4c", 0.1454, 0.9649, 0.3118], ["F", "4c", 0.1401, 0.7172, 0.12], ["F", "4c", 0.1603, 0.2835, 0.6642], ["F", "4c", 0.1754, 0.6498, 0.7119], ["F", "4c", 0.2305, 0.7047, 0.4989], ["F", "4c", 0.2308, 0.4658, 0.3133]], "relaxed_in": "r²SCAN", "starting_structure": "a calculated one from the Open Quantum Materials Database"}, "ground_state": {"method": "r²SCAN", "program": "our DFT code", "energy_above_hull_meV_per_atom": 1, "magnetic_order": "none"}, "notes_on_the_results": {"notes": ["By its imaginary polar vibration the perfect crystal would distort at 0 K, and these numbers are for the undistorted form.", "Charges from +2 to −2 were calculated, in a supercell of 90 atoms whose images lie 10.1 Å apart. There, at one mean-value k-point, away from Γ, VASP relaxed 17 defect structures with PBEsol, and then, with r²SCAN, the best at each charge that the defect held. A relaxation stops, often at its first step in the second functional, once it is predicted to gain under 4 meV more in the first or 8 meV in the second, and that gain is counted. One that runs out of steps may have up to 50 meV left. The size correction (after Kumagai and Oba) uses a static permittivity taken as 4.8 to 11.7 by axis. In our DFT code's perturbation theory with r²SCAN a polar vibration is imaginary, at 25i cm⁻¹, so the crystal has no static permittivity of its own, and that vibration is taken as real and very soft.", "Aligned by the mean electrostatic potential, HSE06's valence-band top lies 1.14 eV below r²SCAN's, and its conduction-band bottom 0.19 eV above r²SCAN's, whose gap is 8.24 eV with the supercell's settings. Unless it is said below, a deep level stays put while those edges move, so its depth changes by that edge's shift.", "The formation energies and levels are from single points in our DFT code with r²SCAN, at the same k-point, on the structures that VASP relaxed: the perfect cell's and the defect's at charges of +2, +1 and 0, and also as the trapped hole distorts it. The elements' energies are our DFT code's too, as the chemical potentials are. The structures, the spins, the orbitals that decide which states count and the relaxation that follows a capture are VASP's. So are r²SCAN's own gap and band edges above, and the energy by which the perfect crystal traps a carrier, which therefore compares only roughly with the energies here.", "At the level (+1/0) the hole is localised on a pair of F that were 2.44 Å apart. Its energy is taken from the orbital that it empties, in the distorted cell with that orbital filled, since r²SCAN would spread it out, and moves with the valence-band top from r²SCAN to HSE06.", "At a charge of 0, it has 10 F at 2.60 to 3.14 Å, where Na had 10 F at 2.27 to 3.30 Å. At a charge of +1 the defect has the localised hole. It is shared by two F, which close from 2.44 to 1.96 Å and hold 67% and 29% of its orbital.", "These energies put the crystal 1 meV per atom above its competing phases of other formulas, which is within the functional's error, so it is taken as level with them, which narrows the chemical potentials' range or fixes them.", "At a charge of +1 the defect can capture an electron from the conduction-band bottom, which frees 7.42 eV. The atoms then move, by 4.7 amu^½ Å in mass-weighted distance, and give 2.65 eV to phonons, so the emission peaks at 4.77 eV. Of that relaxation, 0.68 eV is the correction for the cell's size, mostly for the ions' polarisation beyond it. The motion and its forces are only those within the cell. By the forces that set off that motion, the phonons' mean energy is 64 meV, and so the Huang–Rhys factor is 42. That makes the band 0.97 eV wide at half its height in the cold, and 1.05 eV at 300 K. The two states' parabolas cross 2.1 eV up, which is the classical barrier to capture without light. Any error in HSE06's gap passes into these energies. Stiff modes rule the phonons' mean energy, so the Huang–Rhys factor is a lower bound. In our tests in GaN, this method's emission peaks were 0.15 to 0.9 eV too low.", "By this method a hole also traps itself in the perfect crystal, by 1.97 eV, so no more than the rest of its depth binds it to the defect.", "With the Fermi level at the valence-band top, the formation energy is −0.10 eV at a charge of +2. By these runs that charge is never stable, and in a larger cell the defect may not keep it.", "F₂ is taken as no richer than at 1000 K and 1 bar, and all else is at 0 K. With the Fermi level less than 1.43 eV above the valence-band top its energy is below zero, so it would form until it had pushed the Fermi level back."]}, "run_times": {"this_property": ["Our DFT code, r²SCAN single point (30 atoms, 24 k-points): 16 s on 4 vCPUs (Intel Xeon).", "Our DFT code, HSE06 single point with band energies (30 atoms, 15 k-points, bands at 1 k-point): 95 s on 16 vCPUs (Intel Xeon).", "Our DFT code, r²SCAN single point with band energies (30 atoms, 63 k-points, bands at 4 k-points): 8 s on 16 vCPUs (AMD EPYC).", "Our DFT code, r²SCAN DFPT Γ-point phonons, permittivity and Born charges with their ground state (30 atoms, 24 k-points, further k-points of its own for the field's response): 1.7 min on 16 vCPUs (Intel Xeon).", "pydefect, finite-size charge corrections, 23 runs: 2 to 9 s each on 4 vCPUs, summing to 65 s.", "Our DFT code, r²SCAN single point, 5 runs (90 atoms, 1 k-point): from 20 s to 79 s (spin-polarised, charged cell) on 4 vCPUs (Intel Xeon), summing to 3.6 min.", "Our DFT code, r²SCAN single point with band energies (30 atoms, 63 k-points, bands at 13 k-points): 32 s on 4 vCPUs (Intel Xeon).", "Its runs, timed or not, include those on the perfect crystal, and any on an element, but not those behind its hull of competing phases."]}}